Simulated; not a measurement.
{"formula": "Na2GdTbO4", "space_group": "I-4m2", "property": "band gap", "method": {"name": "HSE06, without phonons or spin–orbit coupling", "program": "our DFT code", "known_error": "In our tests on crystals other than halides to which it gave 4 to 6 eV, HSE06 missed 14 measured band gaps by 0.4 eV on average, nearly always too narrow, and 28 edges of absorption by as much, either way."}, "notes": ["Whether the gap is direct is judged in the zone of the magnetic cell, which is twice as large as the crystal's primitive cell and folds its bands.", "Real 4f levels can lie within the gap, and absorb light below it.", "HSE06 with spin–orbit coupling isn't set up here for magnets.", "The remaining notes are on the crystal's structure and ground state.", "Tb is calculated as trivalent, with its 4f electrons held in the core, so their moment and levels are left out. Its PAW file is pslibrary's, regenerated with an added f projector that was set by agreement with VASP.", "r²SCAN can choose the wrong magnetic order, or give one to a crystal that really has none."], "values": {"band_gap_eV": 5.52, "gap_type": "indirect, but nearly direct", "least_direct_gap_eV": 5.53, "band_gap_with_spin_orbit_eV": null}, "structure": {"cell": {"a": 4.631, "c": 10.413}, "sites": [["Na", "2a", 0, 0, 0], ["Na", "2c", 0, 0.5, 0.25], ["Gd", "2b", 0, 0, 0.5], ["Tb", "2d", 0, 0.5, 0.75], ["O", "4e", 0, 0, 0.2764], ["O", "4f", 0, 0.5, 0.5296]], "relaxed_in": "r²SCAN", "starting_structure": "a calculated one from the Open Quantum Materials Database"}, "ground_state": {"method": "r²SCAN", "program": "our DFT code", "energy_above_hull_meV_per_atom": 1, "band_gap_eV": 4.55, "magnetic_order_without_the_4f_moments_of_Tb": "antiferromagnetic"}, "notes_on_the_results": {"notes": ["The remaining notes are on the crystal's structure and ground state.", "Tb's filled 4f level can really lie above the anions' bands, and narrow the gap greatly. Tb₂O₃'s measured optical gap is 3.8 eV (quoted by Gillen et al., arXiv:1208.0503), while in our test HSE06 gave 5.1 with Tb's 4f shell frozen."]}, "run_times": {"this_property": ["Our DFT code, HSE06 single point with band energies (16 atoms, 3×3×3 k-mesh, bands at 7 k-points, spin-polarised): 2.8 min on 16 vCPUs (Intel Xeon)."]}}